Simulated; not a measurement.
{"formula": "Sc2CuAu3", "space_group": "P4mm", "property": "surface energy and work function", "of": {"face": "(1 1 0)", "termination": "Sc2CuAu3, with Sc2CuAu3 at 2.47 Å beneath it as cut"}, "method": {"name": "r²SCAN on a slab", "program": "dft", "known_error": "In our r²SCAN tests, work functions were 0.2 eV too low on average and up to 0.7 (37 faces of 16 crystals), and five elements' mean surface energies within 21% of measurement; compounds' are untested."}, "notes": ["The surface stress is rough: in our test on one face of a metal, it went from 0.8 to 1.9 N/m with the mesh and the thickness.", "The slab is bare and stoichiometric. A learned potential (PET-OMat) chose its cut and starting positions, from which r²SCAN relaxed it. A reconstruction may have been missed, and no other thickness was tried.", "The values leave out spin–orbit coupling."], "values": {"surface_energy_J_per_m2": 1.23, "work_function_eV": 4.16, "tensile_surface_stress_averaged_over_directions_N_per_m": 1.8, "outer_atoms_move_out_from_slab_middle_A": {"Sc": 0.03, "Au": {"least": -0.12, "greatest": 0.01}, "Cu": -0.16}}, "structure": {"cell": {"a": 3.489, "c": 8.633}, "sites": [["Sc", "1a", 0, 0, 0], ["Sc", "1b", 0.5, 0.5, 0.4942], ["Cu", "1a", 0, 0, 0.3269], ["Au", "1a", 0, 0, 0.647], ["Au", "1b", 0.5, 0.5, 0.1747], ["Au", "1b", 0.5, 0.5, 0.8363]], "relaxed_in": "r²SCAN", "starting_structure": "a calculated one from the Open Quantum Materials Database", "slab": {"atoms": 30, "thickness_A": 12.3, "surface_cell": {"a": 4.93, "b": 8.63, "gamma": 90.0}}}, "ground_state": {"method": "r²SCAN", "program": "dft", "energy_above_hull_meV_per_atom": 2, "magnetic_order": "none"}, "notes_on_the_results": {"notes": ["The cut breaks 14.1 Sc–Au (2.80 to 2.89 Å), 9.4 Sc–Sc (3.49 Å), 4.7 Au–Au (2.96 Å), 4.7 Cu–Au (2.79 Å) and 4.7 Sc–Cu (2.86 Å) bonds per nm², for the two new faces together."]}, "run_times": {"this_property": ["The learned potential PET-OMat, first guess at the structure, which DFT may not use (6 atoms): 9 s on 4 vCPUs (AMD EPYC).", "The learned potential PET-OMat, screening and relaxations of candidate slabs, 3 runs (at most 112 atoms): from 21 s (1 face) to 2.1 min (14 faces) on 16 vCPUs, summing to 3.2 min.", "r²SCAN relaxation in a fixed cell, 5 runs (cell with vacuum, 4 steps): from 17 s (12 atoms, 121 k-points) to 3.3 min (48 atoms, 30 k-points) on 16 vCPUs (Intel Xeon), summing to 7.2 min.", "r²SCAN single point, 5 runs: from 55 s (30 atoms, 77 k-points, cell with vacuum) to 3.6 min (48 atoms, 56 k-points, cell with vacuum) on 16 vCPUs (Intel Xeon), summing to 10 min.", "r²SCAN single point, 4 runs: from 72 s (12 atoms, 256 k-points, cell with vacuum) to 2.0 min (6 atoms, 2,079 k-points) on 4 vCPUs (Intel Xeon), summing to 5.9 min.", "Together these used 5.9 vCPU-hours.", "These runs were for 5 cuts of its faces together."]}}